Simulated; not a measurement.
{"formula": "BaCN2", "space_group": "P3_121", "property": "orbital make-up of the electronic states", "method": {"name": "r²SCAN, with Löwdin's projections of the states", "program": "our DFT code", "known_error": "In our tests on 61 crystals, our DFT code and VASP agreed within 0.05 eV on a centre and 1 point on a share nine times in ten, but another choice of orbitals often changes a share by 10 to 60% of itself, and typically moves a centre by 0.1 eV, or by 0.3 for an early metal's d and 0.7 for a metal's p."}, "notes": ["Our DFT code projects the states on free atoms' orbitals, made orthogonal by Löwdin's method, and our own script averages over energy, so counts and shares are approximate.", "A shell's centre is the mean energy of the middle 80% of its filled states, over all its element's atoms, and its marks are the means around their 10% and 90% points. Its count includes its share of the bonds, so a formally empty shell has one too.", "What a shell has below the lowest energy that is counted, as in the 2s bands of N, O and F, is left out, so its count can be short.", "Energies are from the valence-band top, and states are counted down to −12 eV, or −17 for Ba 5p. A shell may have gaps between its marks, so its centre is a mean and needn't be a level. Weight in a distant band can pull a mark far out, and the centre too.", "The shares of the highest filled and the lowest empty state are means over any states that are degenerate with them. Those within 0.3 eV can differ, since a flatter band nearby can outweigh that state.", "The rest of the states lies in shells that aren't named, such as most elements' outer s, or in no orbital, as between the atoms. Most metals' empty p shells aren't projected on, so their neighbours' counts and shares take in part of that weight.", "The empty d shell of Ba is projected on for the shares, and not for the counts.", "The d shell of Ba is wide enough to take in part of the neighbours' states, so its weight in the filled states can be too high.", "These states are calculated without spin–orbit coupling, which would split Ba 5p.", "The remaining notes are on the crystal's structure and ground state.", "The gap in r²SCAN is typically 20 to 30% too narrow, by our tests."], "values": {"filled_shells": {"Ba 5p": {"electrons_per_atom": 6.0, "centre_eV": -11.6, "lower_mark_eV": -11.9, "upper_mark_eV": -10.7}, "C 2p": {"electrons_per_atom": 2.0, "centre_eV": -4.39, "lower_mark_eV": -5.2, "upper_mark_eV": -3.6}, "N 2p": {"electrons_per_atom": 4.1, "centre_eV": -2.6, "lower_mark_eV": -5.2, "upper_mark_eV": -0.3}}, "shares_within_0.3_eV_of_the_valence_band_top_percent": {"N 2p": 91, "Ba 5d": 5, "the rest": 4}, "shares_within_0.3_eV_of_the_conduction_band_bottom_percent": {"Ba 5d": 77, "C 2p": 11, "N 2p": 8, "the rest": 3}, "shares_of_the_highest_filled_state_percent": {"N 2p": 91, "Ba 5d": 5, "the rest": 3}, "shares_of_the_lowest_empty_state_percent": {"Ba 5d": 78, "C 2p": 12, "N 2p": 7, "the rest": 3}}, "structure": {"cell": {"a": 5.872, "c": 6.684}, "sites": [["Ba", "3a", 0.3578, 0, "1/3"], ["C", "3b", 0.2743, 0, "5/6"], ["N", "6c", 0.17, 0.7935, 0.9299]], "relaxed_in": "r²SCAN", "starting_structure": "a calculated one from the Alexandria database"}, "ground_state": {"method": "r²SCAN", "program": "our DFT code", "energy_above_hull_meV_per_atom": 19, "magnetic_order": "none"}, "notes_on_the_results": {"notes": ["The highest energy at which Ba 5p holds most of the states is −11.22 eV, and the next band begins 5.65 eV above that.", "The remaining notes are on the crystal's structure and ground state.", "The crystal lies 19 meV per atom above another structure of this formula, one from our own calculations in space group I4/mcm."]}, "run_times": {"this_property": ["Our DFT code, r²SCAN single point with density of states, 2 runs (12 atoms, 100 k-points, 1,089-point k-mesh for the density of states): 11 to 24 s each on 16 vCPUs.", "Of these, the runs added for the analysis of the shells (methods run: r²SCAN) used 2.9 vCPU-minutes.", "Of these, the runs added for the analysis of the band edges (methods run: r²SCAN) used 6.4 vCPU-minutes.", "A calculation may also rest on runs that weren't added for it."]}}